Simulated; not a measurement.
{"formula": "Cr3Nb5Se20", "space_group": "Pm", "property": "Bader charges", "method": {"name": "r²SCAN+rVV10, with Bader's analysis of the density", "program": "our DFT code", "known_error": "In our tests on over 100 crystals, our DFT code's and VASP's mean charges of an element differed by 0.01 e in the median, and by about 0.3 e at most, in perchlorates, where our DFT code's match a calculation with all the electrons."}, "notes": ["Sites are numbered by element in the order of the structure's list, and are given only where an element's atoms differ by 0.05 e or more.", "A Bader charge is not an oxidation state: in a salt it's usually smaller, and in an alloy it also counts how the atoms share the space.", "Our own script averages the atoms' charges, and gives any maximum of the density on a bond between two like atoms of a non-metal or metalloid to those atoms.", "Electrons between the atoms, as in an electride, count as an atom's unless the density has a maximum there.", "The remaining notes are on the crystal's structure and ground state.", "Without a U, r²SCAN+rVV10 can turn an insulating sulfide or selenide with moments into a metal, as r²SCAN did GaV₄S₈ in our tests, though most such metals had no gap in HSE06 either.", "r²SCAN+rVV10 can give a metal moments that are too large, or that the real one lacks, and can choose the wrong order."], "caution": "The crystal's structure or ground state is in some doubt; see the notes after the results.", "structure": {"cell": {"a": 9.266, "b": 3.529, "c": 18.837, "beta": 90.51}, "sites": [["Cr", "1a", 0, 0, 0], ["Cr", "1a", 0.4847, 0, 0.5072], ["Cr", "1b", 0.7496, 0.5, 0.6086], ["Nb", "1a", 0.0463, 0, 0.7324], ["Nb", "1a", 0.5203, 0, 0.2472], ["Nb", "1b", 0.1919, 0.5, 0.3798], ["Nb", "1b", 0.2293, 0.5, 0.1006], ["Nb", "1b", 0.7223, 0.5, 0.8705], ["Se", "1a", 0.0371, 0, 0.1336], ["Se", "1a", 0.0252, 0, 0.3125], ["Se", "1a", 0.0115, 0, 0.4377], ["Se", "1a", 0.4373, 0, 0.1057], ["Se", "1a", 0.4033, 0, 0.3793], ["Se", "1a", 0.5498, 0, 0.8045], ["Se", "1a", 0.5444, 0, 0.9293], ["Se", "1a", 0.5641, 0, 0.6338], ["Se", "1a", 0.9345, 0, 0.8702], ["Se", "1a", 0.9433, 0, 0.5964], ["Se", "1b", 0.1966, 0.5, 0.9725], ["Se", "1b", 0.2241, 0.5, 0.6728], ["Se", "1b", 0.216, 0.5, 0.7981], ["Se", "1b", 0.2901, 0.5, 0.5169], ["Se", "1b", 0.3068, 0.5, 0.244], ["Se", "1b", 0.6698, 0.5, 0.4822], ["Se", "1b", 0.7, 0.5, 0.1895], ["Se", "1b", 0.6902, 0.5, 0.3144], ["Se", "1b", 0.8346, 0.5, 0.7363], ["Se", "1b", 0.8125, 0.5, 0.0101]], "relaxed_in": "r²SCAN+rVV10", "starting_structure": "a calculated one from the Materials Project"}, "values": {"mean_charges_e": {"Cr": 1.23, "Nb": 1.65, "Se": -0.6}, "charges_of_unlike_sites_e": {"Se1": -0.81, "Se2": -0.39, "Se3": -0.26, "Se4": -0.79, "Se5": -0.8, "Se6": -0.3, "Se7": -0.35, "Se8": -0.78, "Se9": -0.81, "Se10": -0.73, "Se11": -0.79, "Se12": -0.26, "Se13": -0.39, "Se14": -0.73, "Se15": -0.84, "Se16": -0.77, "Se17": -0.35, "Se18": -0.3, "Se19": -0.81, "Se20": -0.72}, "mean_basin_volumes_Å3": {"Cr": 10.4, "Nb": 13.1, "Se": 26.0}}, "ground_state": {"method": "r²SCAN+rVV10", "program": "our DFT code", "energy_above_hull_meV_per_atom": 11, "magnetic_order": "ferromagnetic", "kind_of_order_is_decided_in_this_method": false}, "notes_on_the_results": {"notes": ["The remaining notes are on the crystal's structure and ground state.", "The magnetic order is undecided, since the lowest states are too close to rank with confidence."]}, "run_times": {"this_property": ["Our DFT code, r²SCAN+rVV10 single point with Bader charges (28 atoms, 144 k-points, spin-polarised): 5.8 min on 16 vCPUs (AMD EPYC)."]}}